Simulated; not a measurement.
{"material": "amorphous Hf₂Sc₂O₇ on monolayer WS₂", "family": "amorphous insulators on monolayer channels", "design": {"channel": "WS2", "host": "Sc", "guest": "Hf", "share": 0.5, "nitrogen": 0}, "what": "one cell of amorphous Hf₂Sc₂O₇", "formula": "Hf18Sc18O63", "method": "Quenched from the melt with the learned potential PET-MAD, which also gave the vibrations, and relaxed with its cell in r²SCAN (our DFT code). The gap with vibrations is from one snapshot, so its difference from the gap at rest is noisy. A gap is at Γ. It passes over one filled level for every 20 anions, and up to as many empty ones that are spread over fewer than ten atoms. The optical permittivity is from r²SCAN in VASP.", "check_against_measurements": {"summary": "This method failed its check, against 20 barriers for holes by photoemission on MoS₂ and WS₂ of one or more layers. A change of insulator was 1.31 eV off (root mean square), where 0.5 was allowed and predicting no change gives 1.28. The values were 1.0 eV off, and the worst, one each of TiO₂ and ZnO, 2.5 eV. Three changes of channel on silica were 0.95 eV off, against 0.57. Six conduction edges by internal photoemission were from 0.4 eV too low to 1.4 eV too high. These figures are from before hydrogen was tethered to the anions in the melt. The channel's gap, which the barrier for electrons subtracts, is unchecked, as are the density, the permittivity and the bonds.", "properties": {}}, "caveats": ["By our own rule, a cell is partly crystallised if its cations' strongest Bragg peak is over half a perfect crystal's. Glassy ones have 0.15 to 0.4 of it, and some lie between.", "The hybrid's gaps of these glasses can miss those of real films by about 2 eV either way. Silica's is 9.9 eV against a measured 8.9 (Afanas'ev and Stesmans, 2000)."], "quench_ps": 14.1, "partly_crystallised": false, "density_g_cm3": 6.632, "optical_permittivity_zz": 4.179, "gap_ev": {"r2scan": 4.37, "hse06": 5.546, "dielectric_dependent_pbe0": 6.205, "dielectric_dependent_pbe0_with_vibrations": 5.791}, "cations": {"Hf": {"anions_around": 6.111, "median_bond_angstrom": 2.105}, "Sc": {"anions_around": 6.222, "median_bond_angstrom": 2.128}}, "largest_force_left_ev_angstrom": 0.032, "structure_from_learned_potential": {"lattice_angstrom": [[10.823, 0.0, 0.0], [0.0, 10.823, 0.0], [0.0, 0.0, 10.823]], "sites_fractional": [["O", 0.861, 0.5092, 0.8336], ["Hf", 0.0093, 0.8494, 0.9835], ["Hf", 0.5162, 0.8178, 0.7917], ["Hf", 0.7781, 0.6969, 0.4457], ["O", 0.1575, 0.3459, 0.9811], ["O", 0.1561, 0.8016, 0.1029], ["O", 0.0111, 0.0248, 0.3802], ["Hf", 0.1078, 0.8731, 0.2703], ["Hf", 0.7969, 0.6405, 0.9917], ["Sc", 0.6068, 0.261, 0.1172], ["O", 0.7239, 0.8143, 0.0502], ["O", 0.7256, 0.2491, 0.7681], ["Hf", 0.178, 0.9839, 0.6976], ["Sc", 0.3688, 0.0823, 0.1863], ["O", 0.1458, 0.8532, 0.8476], ["O", 0.6249, 0.3886, 0.9759], ["O", 0.4401, 0.2078, 0.0401], ["O", 0.594, 0.9257, 0.6776], ["Sc", 0.0472, 0.4156, 0.5278], ["O", 0.2504, 0.0704, 0.0278], ["Sc", 0.5745, 0.2947, 0.6712], ["Hf", 0.6606, 0.0566, 0.3916], ["O", 0.2748, 0.2436, 0.2459], ["O", 0.7871, 0.0809, 0.5567], ["O", 0.6216, 0.6064, 0.0726], ["Sc", 0.8267, 0.6507, 0.7157], ["O", 0.4427, 0.1824, 0.7425], ["Sc", 0.5091, 0.5609, 0.5926], ["O", 0.3592, 0.9354, 0.7558], ["Hf", 0.0936, 0.1638, 0.9653], ["O", 0.8925, 0.7869, 0.5983], ["O", 0.6288, 0.4093, 0.503], ["Sc", 0.963, 0.5303, 0.2052], ["O", 0.527, 0.4565, 0.7476], ["O", 0.1839, 0.5255, 0.1809], ["O", 0.8981, 0.5649, 0.5276], ["O", 0.1772, 0.6005, 0.9077], ["Hf", 0.5288, 0.5352, 0.9156], ["O", 0.1349, 0.3729, 0.6934], ["O", 0.6527, 0.6754, 0.8389], ["O", 0.7146, 0.0065, 0.217], ["O", 0.1469, 0.2661, 0.4795], ["Sc", 0.8622, 0.1131, 0.1752], ["O", 0.411, 0.6741, 0.1955], ["O", 0.8839, 0.3198, 0.5601], ["O", 0.5231, 0.1661, 0.2783], ["Hf", 0.2179, 0.706, 0.7594], ["O", 0.8983, 0.7482, 0.8716], ["O", 0.5578, 0.1758, 0.5164], ["Hf", 0.8787, 0.1941, 0.6868], ["O", 0.7683, 0.8914, 0.4133], ["O", 0.2099, 0.1386, 0.8079], ["Sc", 0.2664, 0.2579, 0.6323], ["O", 0.9633, 0.2666, 0.8487], ["O", 0.1639, 0.8194, 0.6055], ["O", 0.1589, 0.5482, 0.4579], ["O", 0.973, 0.7691, 0.3675], ["O", 0.9739, 0.3921, 0.3352], ["O", 0.7885, 0.5588, 0.3106], ["Hf", 0.2815, 0.3745, 0.1126], ["O", 0.2226, 0.0186, 0.2889], ["O", 0.6355, 0.7396, 0.3008], ["O", 0.4497, 0.6263, 0.4288], ["O", 0.2426, 0.7648, 0.3506], ["O", 0.3812, 0.487, 0.013], ["Sc", 0.4615, 0.0291, 0.6031], ["Sc", 0.0637, 0.4589, 0.8368], ["Sc", 0.8009, 0.3433, 0.928], ["Sc", 0.799, 0.8409, 0.2117], ["O", 0.2769, 0.0762, 0.5714], ["Hf", 0.1201, 0.1737, 0.3241], ["Sc", 0.575, 0.5681, 0.2461], ["O", 0.401, 0.6835, 0.7001], ["Hf", 0.7943, 0.3799, 0.3943], ["O", 0.7693, 0.2083, 0.0539], ["Hf", 0.2914, 0.5821, 0.3384], ["O", 0.4486, 0.9168, 0.1906], ["Hf", 0.912, 0.9536, 0.5189], ["O", 0.0754, 0.607, 0.6956], ["O", 0.6703, 0.6579, 0.5864], ["Hf", 0.4958, 0.3177, 0.3929], ["O", 0.4243, 0.7164, 0.9451], ["O", 0.9226, 0.6996, 0.1177], ["O", 0.0036, 0.0477, 0.6592], ["O", 0.5101, 0.9465, 0.9383], ["O", 0.9802, 0.0238, 0.9379], ["O", 0.4042, 0.4389, 0.2726], ["Sc", 0.2792, 0.662, 0.054], ["O", 0.7877, 0.2028, 0.3324], ["O", 0.5091, 0.9512, 0.4394], ["O", 0.3943, 0.3681, 0.5452], ["Sc", 0.5394, 0.808, 0.0755], ["Sc", 0.4462, 0.8114, 0.3417], ["Hf", 0.3876, 0.085, 0.8969], ["O", 0.8717, 0.4701, 0.065], ["O", 0.9558, 0.9341, 0.1589], ["O", 0.6337, 0.3829, 0.2665], ["O", 0.037, 0.1881, 0.1535], ["Sc", 0.0546, 0.6904, 0.5244]]}, "structure_after_r2scan": {"lattice_angstrom": [[10.559, 0.262, 0.088], [0.262, 10.928, -0.142], [0.088, -0.142, 10.924]], "sites_fractional": [["O", 0.8639, 0.5075, 0.8337], ["Hf", 0.0106, 0.8489, 0.9889], ["Hf", 0.5194, 0.8144, 0.7863], ["Hf", 0.7753, 0.6992, 0.451], ["O", 0.1517, 0.3432, 0.9859], ["O", 0.1603, 0.8054, 0.1057], ["O", 0.0113, 0.0294, 0.3887], ["Hf", 0.1111, 0.8818, 0.2751], ["Hf", 0.8049, 0.6394, 0.9912], ["Sc", 0.5998, 0.2691, 0.1193], ["O", 0.7281, 0.8135, 0.0544], ["O", 0.7246, 0.2553, 0.7665], ["Hf", 0.1793, 0.9817, 0.6987], ["Sc", 0.3636, 0.0857, 0.1876], ["O", 0.1473, 0.8549, 0.8503], ["O", 0.6207, 0.3917, 0.9814], ["O", 0.4297, 0.2187, 0.0414], ["O", 0.6, 0.9146, 0.6724], ["Sc", 0.0536, 0.4245, 0.5374], ["O", 0.253, 0.0689, 0.0266], ["Sc", 0.5701, 0.296, 0.6691], ["Hf", 0.6594, 0.0612, 0.3877], ["O", 0.2551, 0.2487, 0.2393], ["O", 0.784, 0.0904, 0.5538], ["O", 0.6265, 0.6103, 0.0696], ["Sc", 0.8378, 0.6509, 0.7165], ["O", 0.4422, 0.1829, 0.7425], ["Sc", 0.5085, 0.5586, 0.591], ["O", 0.3646, 0.9403, 0.7559], ["Hf", 0.0878, 0.1627, 0.9697], ["O", 0.8866, 0.7881, 0.5984], ["O", 0.6342, 0.4013, 0.5063], ["Sc", 0.9701, 0.523, 0.2027], ["O", 0.53, 0.4612, 0.7478], ["O", 0.1814, 0.5308, 0.1784], ["O", 0.9043, 0.568, 0.5238], ["O", 0.1683, 0.6022, 0.9082], ["Hf", 0.5296, 0.5393, 0.9151], ["O", 0.1355, 0.3726, 0.6997], ["O", 0.658, 0.6768, 0.8402], ["O", 0.7096, 0.0044, 0.2156], ["O", 0.153, 0.2671, 0.484], ["Sc", 0.8573, 0.1015, 0.1594], ["O", 0.412, 0.6728, 0.1941], ["O", 0.8914, 0.3227, 0.5566], ["O", 0.5183, 0.1739, 0.2771], ["Hf", 0.2099, 0.7015, 0.7608], ["O", 0.9065, 0.7448, 0.8749], ["O", 0.5476, 0.1776, 0.5135], ["Hf", 0.8812, 0.1994, 0.6806], ["O", 0.764, 0.8949, 0.4148], ["O", 0.2064, 0.134, 0.8113], ["Sc", 0.2686, 0.2538, 0.6325], ["O", 0.9634, 0.2605, 0.8473], ["O", 0.1634, 0.816, 0.6113], ["O", 0.163, 0.5468, 0.4514], ["O", 0.9763, 0.7787, 0.373], ["O", 0.9861, 0.3756, 0.3297], ["O", 0.7948, 0.5542, 0.3142], ["Hf", 0.2879, 0.3682, 0.1058], ["O", 0.2182, 0.0275, 0.2857], ["O", 0.638, 0.7387, 0.3052], ["O", 0.4591, 0.6106, 0.4192], ["O", 0.2449, 0.7687, 0.3574], ["O", 0.3781, 0.4884, 0.0069], ["Sc", 0.4667, 0.0272, 0.6031], ["Sc", 0.0619, 0.4551, 0.8483], ["Sc", 0.7988, 0.3401, 0.929], ["Sc", 0.7985, 0.8367, 0.2181], ["O", 0.2764, 0.0704, 0.5755], ["Hf", 0.1019, 0.1893, 0.3256], ["Sc", 0.5843, 0.5698, 0.2443], ["O", 0.3979, 0.685, 0.6983], ["Hf", 0.8006, 0.3746, 0.392], ["O", 0.761, 0.2073, 0.0482], ["Hf", 0.2935, 0.5836, 0.3291], ["O", 0.4475, 0.9162, 0.1915], ["Hf", 0.9094, 0.9528, 0.5194], ["O", 0.0694, 0.6062, 0.6905], ["O", 0.6682, 0.6556, 0.5887], ["Hf", 0.4958, 0.3243, 0.3957], ["O", 0.4213, 0.7159, 0.9422], ["O", 0.9272, 0.6918, 0.1229], ["O", 0.9982, 0.0426, 0.6631], ["O", 0.5135, 0.9433, 0.9349], ["O", 0.9715, 0.0246, 0.9567], ["O", 0.4014, 0.4297, 0.2633], ["Sc", 0.2772, 0.6583, 0.0526], ["O", 0.7909, 0.1998, 0.3275], ["O", 0.5078, 0.9549, 0.4346], ["O", 0.3939, 0.3746, 0.5519], ["Sc", 0.5385, 0.8093, 0.0682], ["Sc", 0.4457, 0.8146, 0.3397], ["Hf", 0.3876, 0.0844, 0.894], ["O", 0.882, 0.4658, 0.0589], ["O", 0.954, 0.928, 0.1662], ["O", 0.6381, 0.3859, 0.2696], ["O", 0.0247, 0.1842, 0.1511], ["Sc", 0.0596, 0.6939, 0.52]]}, "run_times": ["r²SCAN and HSE06 on the channel in our DFT code, 2 runs (3 to 12 atoms): 22 to 28 s each on 16 vCPUs (AMD EPYC, Intel Xeon).", "melt, quench and vibrations of the glass with PET-MAD, 6 runs (99 atoms): 1,914 to 2,050 s each on 4 vCPUs (AMD EPYC).", "r²SCAN relaxation of the glass in our DFT code, 6 runs (99 atoms): 105 to 473 s each on 16 vCPUs (AMD EPYC, Intel Xeon).", "levels of the glass in our DFT code, once with HSE06 and twice with dielectric-dependent PBE0, 6 runs (99 atoms): 345 to 867 s each on 16 vCPUs (AMD EPYC, Intel Xeon).", "melt and quench of the film with PET-MAD, 16 runs (122 atoms): 690 to 2,451 s each on 4 vCPUs (AMD EPYC, Intel Xeon).", "relaxation of the sheet on the film with PET-MAD and D3, 16 runs (158 atoms): 402 to 726 s each on 4 vCPUs (AMD EPYC).", "r²SCAN+rVV10 relaxation of the stack in our DFT code, 16 runs (158 atoms): 66 to 198 s each on 16 vCPUs (AMD EPYC, Intel Xeon)."]}